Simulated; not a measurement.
{"formula": "AuBrF6", "space_group": "P2_1", "property": "lattice thermal conductivity", "of": {"temperature_K": 600}, "method": {"name": "the phonons' Boltzmann equation with three-phonon, four-phonon and isotope scattering, and wave-like tunnelling between branches, on forces from r²SCAN+rVV10", "program": "The DFT code, phono3py 4.13 and FourPhonon 1.3, with our own scripts for the force constants", "known_error": "In our tests near 300 K, some in PBEsol, crystals that were too anharmonic for this method or had imaginary modes came out at 0.3 to 4 times the measured value."}, "notes": ["The crystal is taken as perfectly ordered, and any mixing of its elements on one kind of site, as in a solid solution, would usually lower the conductivity, and greatly if their masses differ widely.", "An element's sites are numbered in the order in which the structure lists them.", "Wavevectors q are in the reciprocal axes of the conventional cell.", "The values leave out spin–orbit coupling.", "The remaining notes are on the crystal's structure and ground state.", "In our tests on compounds of Rh, Ir, Pd, Pt or Au with oxygen or a halogen, the gap in r²SCAN+rVV10 was typically 30 to 50% narrower than HSE06's, which may itself be too wide."], "caution": "Some of these results are doubtful; see the notes after them.", "values": {"conductivity_W_per_m_K": null}, "structure": {"cell": {"a": 5.158, "b": 5.658, "c": 8.436, "beta": 99.61}, "sites": [["Au", "2a", 0.2521, 0, 0.4056], ["Br", "2a", 0.0317, 0.9854, 0.8312], ["F", "2a", 0.1743, 0.8181, 0.2033], ["F", "2a", 0.1994, 0.7143, 0.871], ["F", "2a", 0.2069, 0.7257, 0.5302], ["F", "2a", 0.3013, 0.2798, 0.2745], ["F", "2a", 0.3076, 0.1446, 0.9267], ["F", "2a", 0.3293, 0.1866, 0.596]], "relaxed_in": "r²SCAN+rVV10", "starting_structure": "a calculated one from the Materials Project"}, "ground_state": {"method": "r²SCAN+rVV10", "program": "dft", "energy_above_hull_meV_per_atom": 0, "magnetic_order": "none"}, "notes_on_the_results": {"notes": ["The conductivity isn't settled, since at 600 K the calculated widths of its phonons are on average 25.9% of their frequencies, counting none as over 100%, and we trust this perturbation theory only up to 8%. Without four-phonon scattering, whose calculated rates are unsure once they are so high, the mean width would be 9.5%. The fitted force constants give no imaginary phonon.", "Much of the heat would pass by tunnelling between modes, which this method overestimates in a crystal of weakly bound layers, chains or molecules. The solution itself came to 0.55 W/(m K), as a mean over directions. That and the figures below may be far off, and count as no values. In our tests, crystals that were too anharmonic mostly came out at 0.4 to 0.9 times their measured conductivities, but CuI at 4 times. The force constants were fitted to the forces in 142 randomly displaced supercells, with Born charges found by perturbation theory with r²SCAN.", "By direction, the solution came to 0.35 W/(m K) along a, 0.82 along b and 0.45 along c, and its principal values are 0.27, 0.57 and 0.82. The lowest lies 29° from a. The lowest isn't settled, since much of it is tunnelling between modes, which this method overestimates across weakly bound layers or chains. The middle principal value, 0.57, may be too high, since 88% of it is tunnelling between modes, which this method overestimates across weakly bound chains or molecules.", "The heat capacity is 2.60 MJ/(m³ K). In displacements as large as classical thermal motion's, the cubic forces are 25% of the harmonic ones. The strongest bonds set that figure, which says little of a loosely held atom. Over all the modes, most of which carry little heat, the phonons' widths are on average 25.9% of their frequencies, and would be 9.5% without four-phonon scattering. Four-phonon collisions make 47% of the scattering of those that carry the heat.", "Half of the heat is carried by phonons below 27 cm⁻¹, and nine tenths below 496, in a spectrum that reaches 653 and whose widest gap runs from 360 to 481. Half is carried by free paths of over 0.66 nm, in modes that hold 1.7% of the heat capacity. Half is carried by phonons that are faster than 1.1 km/s, and half by those that live longer than 0.58 ps. These medians follow whichever modes still carry the heat, so more scattering can raise them.", "By frequency, in steps of 100 cm⁻¹ from zero, the shares of the heat are 68, 7, 5, 7, 3 and 5%, with 4% above 600. By branch, counted from the lowest at each wavevector, the first 6 carry 24, 19, 18, 2, 2 and 1%, and the other 42 together 35%.", "These are the 8 modes with the largest shares of the heat on this mesh of 405 wavevectors, each with its number of equivalent wavevectors, its frequency, speed and lifetime, and their joint share: branch 1 at q = (0, 0, 1/5), ×2, 5 cm⁻¹, 2.2 km/s, 3.6 ps, 3.5%; branch 3 at q = (0, 1/9, 0), ×2, 16 cm⁻¹, 2.3 km/s, 3.3 ps, 2.7%; branch 3 at q = (1/9, 0, 0), ×2, 16 cm⁻¹, 2.2 km/s, 2.6 ps, 2.3%; branch 2 at q = (1/9, 0, 0), ×2, 7 cm⁻¹, 1.2 km/s, 7.3 ps, 1.9%; branch 3 at q = (0, 0, 1/5), ×2, 19 cm⁻¹, 2.2 km/s, 1.7 ps, 1.8%; branch 3 at q = (1/9, 1/9, 0), ×4, 21 cm⁻¹, 2.0 km/s, 1.2 ps, 1.5%; branch 3 at q = (0, 1/9, 1/5), ×4, 24 cm⁻¹, 1.9 km/s, 1.2 ps, 1.4%; branch 2 at q = (1/9, 1/9, 0), ×4, 12 cm⁻¹, 1.3 km/s, 2.9 ps, 1.4%. The modes nearest Γ also stand for the longer waves that the mesh misses, so their shares, and those of the lowest frequencies, depend on the mesh. The four-phonon rates are sampled at random, so the lifetime and share of a mode that is scattered mostly that way can be far off.", "It would be 29% higher without four-phonon scattering, the same with one isotope of each element, and the same by relaxation times, which treat every collision as resisting the flow. Tunnelling between modes gives 85% of it, or 0.47 W/(m K), which is left out of the shares of the heat above. In grains of 100 nm, whose walls scatter every phonon, it is 0.55 W/(m K), or 100% as much. That includes 0.47 W/(m K) of tunnelling, which was calculated again with the walls' scattering added to the modes' widths. Of the heat in those grains, tunnelling aside, half is carried below 28 cm⁻¹ and nine tenths below 497, and the lowest three branches carry 60%. Tunnelling isn't calculated again for the mean values without four-phonon scattering and with one isotope of each element, but is held at 0.47 W/(m K).", "By the fitted force constants, the lowest optical mode at Γ is 39 cm⁻¹, with 43% of its kinetic energy on F (16% on F5), 40% on Br and 17% on Au; and the lowest mode of the waves that double the cell, at q = (1/2, 0, 1/2), is 9 cm⁻¹, moving the atoms mostly along b, with 39% of its kinetic energy on Au, 34% on F and 28% on Br. Under 40 cm⁻¹ the fit can be off by tens of cm⁻¹, and can hide a weak instability. A mode can be low because its atoms are heavy, so these shares needn't show which atom is held most loosely.", "At 600 K its phonons are strongly damped. Heat then also shifts their frequencies, which is left out, and can change the value by a third or more.", "In its harmonic spectrum, by frozen waves, a mode at Γ or on the zone's boundary is too soft, beside the calculation's noise, to be sure of its frequency or that it's real."]}, "run_times": {"this_property": ["Drawing of randomly displaced supercells: 1 s on 4 vCPUs (AMD EPYC).", "r²SCAN+rVV10 single point, 22 runs (48 atoms, 4 k-points): 17 to 23 s each on 4 vCPUs (AMD EPYC), summing to 7.4 min.", "r²SCAN+rVV10 single point, 124 runs: from 4 s (48 atoms, 6 k-points) to 19 s (80 atoms, 6 k-points) on 16 vCPUs (AMD EPYC), summing to 23 min.", "r²SCAN DFPT permittivity and Born charges with their ground state (16 atoms, 72 k-points, further k-points of its own for the field's response): 23 s on 16 vCPUs (AMD EPYC).", "phono3py and FourPhonon, phonon Boltzmann transport with three-phonon scattering and randomly sampled four-phonon processes, after a fit of force constants to given forces (16 atoms, 405 three-phonon q-points): 10 min on 16 vCPUs (AMD EPYC).", "Together these used 9.4 vCPU-hours."]}}